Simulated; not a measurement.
{"formula": "La5IrGe2", "space_group": "Pbam", "property": "Bader charges", "method": {"name": "r²SCAN, with Bader's analysis of the density", "program": "our DFT code", "known_error": "In our tests on over 100 crystals, our DFT code's and VASP's mean charges of an element differed by 0.01 e in the median, and by about 0.3 e at most, in perchlorates, where our DFT code's match a calculation with all the electrons."}, "notes": ["Sites are numbered by element in the order of the structure's list, and are given only where an element's atoms differ by 0.05 e or more.", "A Bader charge is not an oxidation state: in a salt it's usually smaller, and in an alloy it also counts how the atoms share the space.", "Our own script averages the atoms' charges, and gives any maximum of the density on a bond between two like atoms of a non-metal or metalloid to those atoms.", "Electrons between the atoms, as in an electride, count as an atom's unless the density has a maximum there.", "The values leave out spin–orbit coupling."], "caution": "The crystal's structure or ground state is in some doubt; see the notes after the results.", "values": {"mean_charges_e": {"La": 1.22, "Ir": -2.25, "Ge": -1.92}, "charges_of_unlike_sites_e": {"La1": 1.08, "La2": 1.37, "La3": 1.14}, "mean_basin_volumes_Å3": {"La": 25.5, "Ir": 35.4, "Ge": 35.9}}, "structure": {"cell": {"a": 8.114, "b": 12.727, "c": 4.549}, "sites": [["La", "2a", 0, 0, 0], ["La", "4g", 0.1599, 0.2891, 0], ["La", "4h", 0.1838, 0.5686, 0.5], ["Ir", "2c", 0, 0.5, 0], ["Ge", "4h", 0.0617, 0.8299, 0.5]], "relaxed_in": "r²SCAN", "starting_structure": "a calculated one from the Alexandria database"}, "ground_state": {"method": "r²SCAN", "program": "our DFT code", "energy_above_hull_meV_per_atom": 15, "magnetic_order": "ferromagnetic", "kind_of_order_is_decided_in_this_method": false}, "notes_on_the_results": {"notes": ["The remaining notes are on the crystal's structure and ground state.", "The crystal lies 15 meV per atom above another structure of this formula, one built by analogy with a form of Ce₅IrGe₂, in space group Pnma.", "The magnetic order is undecided, since a rougher run with opposed spins, which are slight within the atomic spheres, ended near or below parallel spins and wasn't followed up. DFT often gives a metal weak moments that the real one lacks, so this one's may not be real."]}, "run_times": {"this_property": ["Our DFT code, r²SCAN single point with Bader charges (16 atoms, 192 k-points, spin-polarised): 2.1 min on 16 vCPUs (Intel Xeon)."]}}